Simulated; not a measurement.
{"formula": "Mg6MnCrO8", "space_group": "P4/mmm", "property": "Bader charges", "method": {"name": "r²SCAN+U (U = 1.7 eV on Mn and 1 eV on Cr), with Bader's analysis of the density", "program": "our DFT code", "known_error": "In our tests on over 100 crystals, our DFT code's and VASP's mean charges of an element differed by 0.01 e in the median, and by about 0.3 e at most, in perchlorates, where our DFT code's match a calculation with all the electrons."}, "notes": ["Sites are numbered by element in the order of the structure's list, and are given only where an element's atoms differ by 0.05 e or more.", "A Bader charge is not an oxidation state: in a salt it's usually smaller, and in an alloy it also counts how the atoms share the space.", "Our own script averages the atoms' charges, and gives any maximum of the density on a bond between two like atoms of a non-metal or metalloid to those atoms.", "Electrons between the atoms, as in an electride, count as an atom's unless the density has a maximum there.", "The remaining notes are on the crystal's structure and ground state.", "r²SCAN+U can choose the wrong magnetic order, or give one to a crystal that really has none."], "caution": "The crystal's structure or ground state is in some doubt; see the notes after the results.", "values": {"mean_charges_e": {"Mg": 1.75, "Mn": 1.48, "Cr": 1.39, "O": -1.67}, "charges_of_unlike_sites_e": {"O1": -1.64, "O2": -1.65, "O3": -1.74, "O4": -1.64}, "mean_basin_volumes_Å3": {"Mg": 4.6, "Mn": 8.9, "Cr": 9.1, "O": 13.8}}, "structure": {"cell": {"a": 4.295, "c": 8.453}, "sites": [["Mg", "1a", 0, 0, 0], ["Mg", "1b", 0, 0, 0.5], ["Mg", "4i", 0, 0.5, 0.2525], ["Mn", "1c", 0.5, 0.5, 0], ["Cr", "1d", 0.5, 0.5, 0.5], ["O", "2e", 0, 0.5, 0.5], ["O", "2f", 0, 0.5, 0], ["O", "2g", 0, 0, 0.2497], ["O", "2h", 0.5, 0.5, 0.2547]], "relaxed_in": "r²SCAN+U (U = 1.7 eV on Mn and 1 eV on Cr)", "starting_structure": "a calculated one from the Materials Project"}, "ground_state": {"method": "r²SCAN+U", "program": "our DFT code", "energy_above_hull_meV_per_atom": 98, "magnetic_order": "ferromagnetic"}, "notes_on_the_results": {"notes": ["The remaining notes are on the crystal's structure and ground state.", "Another structure of this formula, one from the Materials Project in space group P4/mmm too but with its atoms arranged differently, lies 6 meV per atom below the crystal.", "The lowest calculated mixture of competing phases rests on the fitted energy of Mn, with which that metal's compounds are usually off by 0.1 eV for each of its atoms, and seldom by over 0.3. Alloys and other metal-rich compounds of Mn are left out in r²SCAN+U, and one of them might lower the mixture.", "The Cr ions lie on a symmetry axis and, by a rough count from the net moment, may have their d level partly filled, and no run started from a Jahn–Teller distortion that alternates from ion to ion. So r²SCAN+U could have missed a gap that needs such a distortion, or an order of the orbitals or charges.", "The crystal comes out as a metal with its U, which suits insulators: a U favours moments, and an order of charges or orbitals that would open a gap can be missed."]}, "run_times": {"this_property": ["Our DFT code, r²SCAN+U single point with Bader charges (16 atoms, 1,536 k-points, spin-polarised): 39 s on 16 vCPUs (AMD EPYC)."]}}